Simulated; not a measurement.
{"formula": "Zn2NI", "space_group": "Pnma", "property": "band gap under pressure", "method": {"name": "r²SCAN, from cells of slightly less and more volume with the shape and atoms relaxed, at 0 K", "program": "dft", "known_error": "In our tests of r²SCAN on nine mostly stiff crystals without moments, the gap's dE/d ln V was on average 1.0 eV from the measured one and its dE/dP 7 meV per GPa, though a soft crystal's error per GPa can be many times that."}, "notes": ["The slopes leave out spin–orbit coupling, which can change them.", "The remaining notes are on the crystal's structure and ground state.", "The gap in r²SCAN is typically 20 to 30% too narrow, by our tests.", "With spin–orbit coupling a gap in r²SCAN is usually too narrow, so it needn't be nearer the real one than the gap without."], "structure": {"cell": {"a": 6.378, "b": 6.252, "c": 7.952}, "sites": [["Zn", "4a", 0, 0, 0], ["Zn", "4c", 0.1564, 0.25, 0.2992], ["N", "4c", 0.4434, 0.25, 0.3734], ["I", "4c", 0.4174, 0.25, 0.8827]], "relaxed_in": "r²SCAN", "starting_structure": "a calculated one from the Materials Project"}, "values": {"gap_slope_with_pressure_meV_per_GPa": 67.3, "gap_slope_with_log_volume_eV": -4.18, "least_direct_gap_slope_with_log_volume_eV": -3.91, "hydrostatic_bulk_modulus_GPa": 62.1}, "ground_state": {"method": "r²SCAN", "program": "dft", "energy_above_hull_meV_per_atom": 0, "band_gap_eV": 2.31, "band_gap_with_spin_orbit_eV": 2.18, "magnetic_order": "none"}, "notes_on_the_results": {"notes": ["With 2% less and more volume (steps of 0.02 in ln V), and the shape and atoms relaxed, the pressure changes by +1.32 and −1.17 GPa, which is a bulk modulus of 62.1 GPa. Each 1% of volume changes a by 0.23%, b by 0.21% and c by 0.56%.", "The r²SCAN gap changes by +82 meV when squeezed and by −85 meV when stretched, so dE/d ln V is −4.18 eV and dE/dP is 67.3 meV per GPa.", "The least direct gap changes by +78 meV when squeezed and by −78 meV when stretched, so its dE/d ln V is −3.91 eV and its dE/dP is 63.0 meV per GPa."]}, "run_times": {"this_property": ["r²SCAN relaxation in a fixed cell, 8 runs (16 atoms, 120 k-points): from 11 s (1 step) to 23 s (4 steps) on 16 vCPUs (AMD EPYC), summing to 2.2 min.", "r²SCAN single point with band energies, 3 runs (16 atoms, 36 k-points, bands at 48 k-points): 8 to 10 s each on 16 vCPUs (AMD EPYC), summing to 27 s.", "Together these used 42 vCPU-minutes."]}}